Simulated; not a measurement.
{"formula": "C4H14N16O2", "space_group": "P-1", "property": "refractive index and optical absorption", "method": {"name": "r²SCAN+rVV10 by independent particles, moved to HSE06's gap, without excitons, local fields, phonons or spin–orbit coupling", "program": "dft", "known_error": "In our tests on three crystals of molecules or rare-gas atoms the refractive index was 6 to 9% too high, partly because their relaxed cells are denser than the measured ones."}, "notes": ["Local fields, which are strong in a molecule or a molecular ion, would lower the index most along its bonds, and can halve the birefringence, though they hardly changed a carbonate's.", "The onsets rest on HSE06's gap, which is too narrow in such crystals, and leave out excitons, which lower a real edge and so take back much of that error, or reverse it. In our two tests, that gap lay 0.3 and 0.4 eV above the measured edge of absorption.", "The remaining notes are on the crystal's structure and ground state.", "In a crystal of molecules, the gap in r²SCAN+rVV10 was typically 35 to 45% narrower than by G₀W₀ in our tests."], "caution": "The crystal's structure or ground state is in some doubt; see the notes after the results.", "values": {"refractive_index_at_long_wavelengths": 1.74, "electronic_permittivity": 3.03, "refractive_index_at_589_nm": 1.78, "refractive_index_at_589_nm_by_polarisation": {"at 29° from a": 1.48, "at 37° from b": 1.83, "at 42° from c": 1.98}, "birefringence_at_long_wavelengths": 0.451, "birefringence_at_589_nm": 0.502, "abbe_number": 26, "onset_of_direct_absorption_at_1_per_μm_eV": 4.5, "onset_above_band_gap_eV": 0.0, "onset_of_direct_absorption_at_10_per_μm_eV": 4.5, "direct_absorption_at_589_nm_per_μm": 0, "efficiency_of_an_ideal_solar_cell_0.5_μm_thick_by_direct_absorption_percent": 0.0}, "structure": {"cell": {"a": 3.484, "b": 8.163, "c": 11.191, "alpha": 102.34, "beta": 98, "gamma": 87.76}, "sites": [["C", "2i", 0.0375, 0.0779, 0.044], ["C", "2i", 0.4481, 0.252, 0.706], ["H", "2i", 0.0851, 0.7677, 0.5021], ["H", "2i", 0.2493, 0.0344, 0.7368], ["H", "2i", 0.3367, 0.2865, 0.8841], ["H", "2i", 0.3118, 0.5549, 0.3481], ["H", "2i", 0.3942, 0.022, 0.5922], ["H", "2i", 0.5369, 0.459, 0.843], ["H", "2i", 0.5173, 0.7131, 0.5609], ["O", "2i", 0.0592, 0.3416, 0.3153], ["N", "2i", -0.031, 0.1035, 0.1619], ["N", "2i", 0.0796, 0.2619, 0.2051], ["N", "2i", 0.1807, 0.2126, 0.0175], ["N", "2i", 0.2072, 0.3302, 0.1207], ["N", "2i", 0.4249, 0.3411, 0.8183], ["N", "2i", 0.3717, 0.7678, 0.4935], ["N", "2i", 0.335, 0.0933, 0.6735], ["N", "2i", 0.431, 0.672, 0.3774]], "relaxed_in": "r²SCAN+rVV10", "starting_structure": "a calculated one from the Materials Cloud three-dimensional crystals database, as copied in the data set Massive Atomic Diversity"}, "ground_state": {"method": "r²SCAN+rVV10", "program": "dft", "energy_above_hull_meV_per_atom": 263, "magnetic_order": "none"}, "notes_on_the_results": {"notes": ["Every transition is moved up by 0.92 eV, which makes the least direct gap 4.50 eV, as in HSE06. That is also its band gap, to within 0.02 eV.", "The transition across r²SCAN+rVV10's least direct gap, at Γ, is allowed: its Kane energy 2|p|²/m is 1.16 eV, as a mean over polarisations.", "Some polarisation reaches 1 per μm at 4.50 eV, and at 5.54 eV all of them do, a spread of 1.04 eV. The first polarisation lies at 35° from b and the last nearly perpendicular to the bc plane, 70° apart.", "Up to 11 eV, the mean ε₂, smoothed by 0.1 eV, has peaks of 2.1 at 4.6 eV, 2.4 at 5.2 eV and 3.9 at 7.5 eV.", "The remaining notes are on the crystal's structure and ground state.", "The crystal's relaxation moved far from the starting structure."]}, "run_times": {"this_property": ["HSE06 single point with band energies (36 atoms, 20 k-points, bands at 4 k-points): 18 s on 16 vCPUs (Intel Xeon).", "r²SCAN+rVV10 single point with independent-particle optics (36 atoms, 64 k-points, 141 bands, k·p interpolation between the k-points): 17 s on 16 vCPUs (AMD EPYC).", "r²SCAN+rVV10 single point with independent-particle optics (36 atoms, 64 k-points, 1 k-point for the optics, 53 empty bands): 18 s on 16 vCPUs (Intel Xeon).", "Together these used 14 vCPU-minutes."]}}